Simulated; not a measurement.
{"formula": "Rb2CaThSe4", "space_group": "P2/m", "property": "Bader charges", "method": {"name": "r²SCAN+rVV10, with Bader's analysis of the density", "program": "our DFT code", "known_error": "In our tests on over 100 crystals, our DFT code's and VASP's mean charges of an element differed by 0.01 e in the median, and by about 0.3 e at most, in perchlorates, where our DFT code's match a calculation with all the electrons."}, "notes": ["Sites are numbered by element in the order of the structure's list, and are given only where an element's atoms differ by 0.05 e or more.", "A Bader charge is not an oxidation state: in a salt it's usually smaller, and in an alloy it also counts how the atoms share the space.", "Our own script averages the atoms' charges, and gives any maximum of the density on a bond between two like atoms of a non-metal or metalloid to those atoms.", "The values leave out spin–orbit coupling.", "The remaining notes are on the crystal's structure and ground state.", "The gap in r²SCAN+rVV10 is typically 20 to 30% too narrow, by our tests."], "structure": {"cell": {"a": 7.443, "b": 4.361, "c": 8.273, "beta": 107.65}, "sites": [["Rb", "1a", 0, 0, 0], ["Rb", "1e", 0.5, 0.5, 0], ["Ca", "1f", 0, 0.5, 0.5], ["Th", "1g", 0.5, 0, 0.5], ["Se", "2m", 0.2425, 0, 0.6996], ["Se", "2n", 0.2722, 0.5, 0.2979]], "relaxed_in": "r²SCAN+rVV10", "starting_structure": "a calculated one from the Alexandria database"}, "values": {"mean_charges_e": {"Rb": 0.79, "Ca": 1.51, "Th": 2.26, "Se": -1.34}, "charges_of_unlike_sites_e": {"Se1": -1.36, "Se2": -1.31}, "mean_basin_volumes_Å3": {"Rb": 28.8, "Ca": 14.3, "Th": 22.3, "Se": 40.5}}, "ground_state": {"method": "r²SCAN+rVV10", "program": "our DFT code", "energy_above_hull_meV_per_atom": 3, "magnetic_order": "none"}, "run_times": {"this_property": ["Our DFT code, r²SCAN+rVV10 single point with Bader charges (8 atoms, 144 k-points): 39 s on 4 vCPUs (Intel Xeon)."]}}